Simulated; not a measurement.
{"formula": "Ce2Hf2O5S2", "space_group": "I4/mmm", "property": "magnetic ordering temperature, exchange couplings and magnons", "method": {"name": "r²SCAN fit to collinear orders' energies, with a classical Monte Carlo", "program": "The DFT code and UppASD 6.0.2", "known_error": "Our tests had too few crystals with such spins to give its error."}, "notes": ["These values belong to the calculated collinear order, which may well not be the real one, and another order would have others.", "The couplings are from the energies of collinear orders, with the relaxed crystal held. 11 runs were made, in cells of up to 22 atoms. The k-meshes have 48 to 100 points.", "The Curie–Weiss temperature is much rougher than an ordering temperature, and can have the wrong sign where couplings compete.", "With the same couplings, quantum spins S would have mean-field and Curie–Weiss temperatures (S + 1)/S times as large as these classical ones.", "The remaining notes are on the crystal's structure and ground state.", "r²SCAN leaves the 4f electron of trivalent Ce at the Fermi level, which can make an insulator a metal. A partly filled 4f shell has several states in r²SCAN, and a calculation can end in one that is up to 0.1 eV per atom above the lowest.", "Beside the open 4f shell of trivalent Ce, Eu or Yb, the gap in r²SCAN usually opens at the 4f levels, and was 4 to 8 times too narrow in our tests on five oxides.", "r²SCAN can choose the wrong magnetic order, or give one to a crystal that really has none."], "caution": "Some of these results are doubtful; see the notes after them.", "values": {"curie_temperature_K": null}, "structure": {"cell": {"a": 3.999, "c": 24.042}, "sites": [["Ce", "4e", 0, 0, 0.3293], ["Hf", "4e", 0, 0, 0.0805], ["O", "2a", 0, 0, 0], ["O", "8g", 0, 0.5, 0.1029], ["S", "4e", 0, 0, 0.2046]], "relaxed_in": "r²SCAN", "starting_structure": "a calculated one from the Alexandria database"}, "ground_state": {"method": "r²SCAN", "program": "dft", "energy_above_hull_meV_per_atom": 0, "magnetic_order": "ferromagnetic", "kind_of_order_is_decided_in_this_method": false}, "notes_on_the_results": {"notes": ["The fit is too poor for any of the figures below to be given as a value. Such a misfit comes from couplings of more than two spins, from orbitals that are filled differently in different orders, or from longer couplings than could be fitted.", "They are fitted to E = −Σ J e·e over pairs of unit vectors, so a positive J favours parallel spins. There are 4 couplings, out to 8.2 Å, which take in those of longer bonds. Of the couplings, 3 are too small to tell from none, and taken as none. The fit has no separate term for 2 bonds within that reach, the shortest at 7.38 Å, so their couplings are either missing or taken in by others. The model lacks a coupling between spins two steps apart along a row of neighbours, at 8.0 Å, which no order in a merely doubled cell can show. The fit misses the energies by 16 meV per spin, where those energies span 45 meV per spin. The spins are Ce 1.0 μB, by the orders' net moments. Spin–orbit coupling is left out, and the functional describes the f moments of Ce badly, so what follows may be far from the truth.", "The chief couplings in meV, each with the first atom's number of such neighbours: Ce–Ce −6.50 (4 at 4.75 Å).", "All of one atom's couplings add up to: Ce −26.0 meV.", "Cooled in UppASD, the model ends in a spiral or canted state, 26 meV per spin below this order. In that state the Ce–Ce pairs at 4.75 Å that are parallel in this order have a mean cosine of −1.00. The gain is under twice what the fit misses its own energies by, so it doesn't show which state is really lower.", "In a classical Monte Carlo (UppASD) the cooled state orders at 41 K, against 101 K in mean field. That state isn't the collinear order that was calculated. In one direction its order has next to no stiffness, since its layers or chains are hardly coupled or since couplings cancel, and a lone layer or chain of such spins never quite orders. So the Monte Carlo's figure is only an estimate: the temperature at which the order spreads across the finite sample that was simulated, or across one of its layers. Whether and where the real crystal orders would depend on its anisotropy and on quantum fluctuations, which are left out. The Curie–Weiss temperature is −101 K for these classical spins."]}, "run_times": {"this_property": ["r²SCAN single point, 5 runs (spin-polarised): from 74 s (11 atoms, 100 k-points) to 3.1 min (22 atoms, 50 k-points) on 4 vCPUs (Intel Xeon), summing to 11 min.", "r²SCAN single point, 6 runs (22 atoms, spin-polarised): from 67 s (60 k-points) to 6.9 min (48 k-points) on 16 vCPUs (Intel Xeon), summing to 22 min.", "r²SCAN single point, with its SCF unconverged (22 atoms, 48 k-points, spin-polarised): 9.0 min on 4 vCPUs (Intel Xeon).", "UppASD, classical Heisenberg Monte Carlo temperature scan with the model's ground state (2 spins and 4 couplings per cell, supercells of some thousands of spins): 32 s on 16 vCPUs (AMD EPYC).", "Together these used 7.3 vCPU-hours."]}}